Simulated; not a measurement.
{"formula": "CdAl4As4Se", "space_group": "R3m", "property": "second-order optical susceptibility", "method": {"name": "r²SCAN perturbation theory to third order, for the electrons at low frequency with the ions held", "program": "The DFT code, with our own scripts for the figures over directions", "known_error": "In our tests on 17 crystals with gaps over 1.5 eV in r²SCAN, a main entry was typically 15% from the one measured with infrared light and at worst 3 times it, in NaNO₂, and small entries were far rougher."}, "notes": ["The response has local fields but no excitons, and keeps r²SCAN's own gap, which is about 2.1 eV on its k-mesh, though a mesh can miss the band edges.", "d is half of χ⁽²⁾, in Voigt's notation with x along a and z along c. Symmetry, and Kleinman's at low frequency, gives the entries that aren't listed, and all change sign in the inverted crystal.", "A powder's d is Kurtz and Perry's root mean square over orientations, which ignores phase matching. The largest d is a size, without its sign.", "Miller's ratio is the powder's d over the cube of the mean linear susceptibility.", "The remaining notes are on the crystal's structure and ground state.", "The gap in r²SCAN is typically 20 to 30% too narrow, by our tests."], "values": {"powder_d_pm_per_V": 25.2, "largest_d_with_pump_and_harmonic_polarised_alike_pm_per_V": 37.7, "light_polarised_for_that_d": "along c", "d_pm_per_V": {"d33": 37.7, "d22": -22.7, "d31": -17.5}, "refractive_indices_for_light_polarised": {"across c": 2.8, "along c": 2.85}, "miller_ratio_pm_per_V": 0.076}, "structure": {"cell": {"a": 4.05, "c": 50.354}, "sites": [["Cd", "3a", 0, 0, 0], ["Al", "3a", 0, 0, 0.1964], ["Al", "3a", 0, 0, 0.4], ["Al", "3a", 0, 0, 0.5944], ["Al", "3a", 0, 0, 0.7982], ["As", "3a", 0, 0, 0.0512], ["As", "3a", 0, 0, 0.2455], ["As", "3a", 0, 0, 0.4491], ["As", "3a", 0, 0, 0.8473], ["Se", "3a", 0, 0, 0.642]], "relaxed_in": "r²SCAN", "starting_structure": "a calculated one, made by putting other elements into a structure from the Materials Project or the Crystallography Open Database and relaxing it with the learned potential PET-OMat"}, "ground_state": {"method": "r²SCAN", "program": "dft", "energy_above_hull_meV_per_atom": 11, "magnetic_order": "none"}, "run_times": {"this_property": ["r²SCAN DFPT Raman tensors and χ⁽²⁾ with their ground state (10 atoms, 49 k-points, 1,323-point k-mesh for the density and further k-points of its own for the field's response): 8.7 min on 16 vCPUs (AMD EPYC)."]}}